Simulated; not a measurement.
{"formula": "Cu2ZnSnSeS3", "space_group": "P1", "property": "Mössbauer parameters", "of": {"nucleus": "119Sn"}, "method": {"name": "r²SCAN", "program": "dft", "known_error": "In our tests its isomer shifts missed 27 measured ones by 0.12 mm/s on average, and its splittings were typically a quarter off, and too large for tin(II)."}, "notes": ["The parameters are for atoms at rest. The splitting has the sign of eQVzz, for the excited nucleus's tabulated quadrupole moment Q of −132 mb (Stone, IAEA, INDC(NDS)-0833, 2021).", "The isomer shift is against CaSnO₃ or SnO₂, from the density at the nucleus by a straight line that is fitted to measured shifts. How well it ranks similar crystals hasn't been tested.", "Spin–orbit coupling is left out, which can move the gradients at and beside Sn. In our tests it moved some heavy elements' by next to nothing, and Bi's in Bi₂Se₃ by over half.", "Where the asymmetry is near 1, the signs and Vzz's axis say little.", "The remaining notes are on the crystal's structure and ground state.", "r²SCAN puts Cu's and Ag's filled d levels too high, so such a compound's gap is typically 0.6 to 1.1 eV too narrow, and can close."], "structure": {"cell": {"a": 5.485, "b": 5.48, "c": 6.722, "alpha": 114.15, "beta": 114.22, "gamma": 89.86}, "sites": [["Cu", "1a", 0, 0, 0], ["Cu", "1a", 0.2061, 0.736, 0.4712], ["Zn", "1a", 0.4731, 0.5181, 0.9918], ["Sn", "1a", 0.731, 0.2603, 0.4846], ["Se", "1a", 0.5978, 0.1153, 0.7469], ["S", "1a", 0.1144, 0.6498, 0.7428], ["S", "1a", 0.3363, 0.3845, 0.2276], ["S", "1a", 0.8603, 0.8704, 0.2273]], "relaxed_in": "r²SCAN", "starting_structure": "a calculated one from the Materials Project"}, "values": {"sites": {"Sn": {"isomer_shift_mm_per_s": 1.71, "quadrupole_splitting_mm_per_s": 0.13, "Vzz_1e21_V_per_m2": -1.46, "asymmetry": 0.81, "Vzz_axis": "towards a neighbouring Se"}}}, "ground_state": {"method": "r²SCAN", "program": "dft", "energy_above_hull_meV_per_atom": 13, "magnetic_order": "none"}, "notes_on_the_results": {"notes": ["By Löwdin's projections, Sn's valence shell holds 1.27 s and 1.97 p electrons, of which the p orbital along the axis of Vzz holds 0.68 electrons, and the two across it 0.65 each on average. These counts move charge from anions to cations, so they compare only between sites with like neighbours, and to about 0.03 electron. So small an imbalance says little about the gradient. In a few test crystals an s electron was worth about +3.6 mm/s of shift, and a p electron −0.4."]}, "run_times": {"this_property": ["r²SCAN single point with electric field gradients (8 atoms, 294 k-points): 11 s on 16 vCPUs (Intel Xeon).", "r²SCAN single point (8 atoms, 294 k-points): 25 s on 16 vCPUs (AMD EPYC).", "Together these used 9.6 vCPU-minutes."]}}